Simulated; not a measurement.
{"formula": "Fe3BO6", "space_group": "Pnma", "property": "magnetic ground state among collinear orders", "method": {"name": "r²SCAN+U (U = 2.5 eV on Fe)", "program": "dft", "known_error": "On oxides and halides with a U in our tests, it told rightly whether a magnet has a net moment or is an antiferromagnet in 158 of 184, missed measured ordered moments by 0.3 μB on average, and gave an order to 10 of 11 that really have none. Its competing phases and elements may have used one too. Put on one zero, their energies agreed within 0.13 meV per atom in nine of ten, but about one magnetic run in fifty ended in another state."}, "notes": ["The moments are spins alone, and a site's is that within a sphere whose radius is about 0.4 of its atom's shortest bond.", "A label such as Fe1 counts that element's sites, in the structure's order.", "In our tests on oxides, the gap in r²SCAN with a U missed measured ones by 0.5 eV on average, and was about as often too wide as too narrow."], "caution": "Some of these results are doubtful; see the notes after them.", "values": {"magnetic_order": "antiferromagnetic", "kind_of_order_is_decided_in_this_method": true, "net_moment_μB_per_formula_unit": 0.0, "site_moments_μB": {"Fe1": [3.81, -3.81], "Fe2": [3.89, -3.89], "O1": [0.15, -0.15], "O2": [0.05, -0.05], "O3": [0.12, -0.12]}, "list_of_orders": [{"order": "the ground state's order (spins opposed in none of the Fe2–Fe2 pairs at 2.86 Å, none at 3.18 Å, none of the Fe1–Fe2 pairs at 3.27 Å, all at 3.41 Å and all at 3.54 Å)", "energy_meV_per_magnetic_atom": -188}, {"order": "spins opposed in none of the Fe2–Fe2 pairs at 2.86 Å, none at 3.18 Å, all of the Fe1–Fe2 pairs at 3.27 Å, all at 3.41 Å and all at 3.54 Å", "energy_meV_per_magnetic_atom": -180}, {"order": "spins opposed in half of the Fe2–Fe2 pairs at 2.86 Å, half at 3.18 Å, 1/4 of the Fe1–Fe2 pairs at 3.27 Å, 3/4 at 3.41 Å and 3/4 at 3.54 Å", "energy_meV_per_magnetic_atom": -150}, {"order": "spins opposed in all of the Fe2–Fe2 pairs at 2.86 Å, all at 3.18 Å, half of the Fe1–Fe2 pairs at 3.27 Å, half at 3.41 Å and half at 3.54 Å", "energy_meV_per_magnetic_atom": -115}, {"order": "parallel spins", "energy_meV_per_magnetic_atom": 0}]}, "structure": {"cell": {"a": 10.06, "b": 8.549, "c": 4.474}, "sites": [["Fe", "4c", 0.0874, 0.25, 0.0256], ["Fe", "8d", 0.1288, 0.5646, 0.5195], ["B", "4c", 0.2827, 0.25, 0.5894], ["O", "4c", 0.2814, 0.25, 0.2684], ["O", "4c", 0.4189, 0.25, 0.7249], ["O", "8d", 0.0348, 0.0824, 0.2656], ["O", "8d", 0.2148, 0.1119, 0.7342]], "relaxed_in": "r²SCAN+U (U = 2.5 eV on Fe)", "starting_structure": "a measured one from the Crystallography Open Database"}, "ground_state": {"method": "r²SCAN+U", "program": "dft", "energy_above_hull_meV_per_atom": 3}, "notes_on_the_results": {"notes": ["By their coarse meshes of k-points, the list's energies can be several meV off.", "Spins are parallel out to 3.27 Å, and opposed in all of the Fe1–Fe2 pairs at 3.37 Å and in all of the Fe2–Fe2 pairs at 3.49 Å. The spins form alternating (001) layers, 2.2 Å apart.", "This is the lowest state found from 68 collinear starts. The list's distances and energies, per Fe, are from rougher runs with fewer k-points, on the structure relaxed from parallel spins. With the two compared states relaxed and with the full k-points, this state lies 199 meV per Fe below parallel spins. The list leaves out further states, from −147 up."]}}